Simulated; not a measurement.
{"formula": "CrMn2Fe6", "space_group": "C2/m", "property": "orbital make-up of the electronic states", "method": {"name": "r²SCAN, with Löwdin's projections of the states", "program": "our DFT code", "known_error": "In our tests on 61 crystals, our DFT code and VASP agreed within 0.05 eV on a centre and 1 point on a share nine times in ten, but another choice of orbitals often changes a share by 10 to 60% of itself, and typically moves a centre by 0.1 eV, or by 0.3 for an early metal's d and 0.7 for a metal's p."}, "notes": ["Our DFT code projects the states on free atoms' orbitals, made orthogonal by Löwdin's method, and our own script averages over energy, so counts and shares are approximate.", "A shell's centre is the mean energy of the middle 80% of its filled states, over all its element's atoms, and its marks are the means around their 10% and 90% points. Its count includes its share of the bonds, so a formally empty shell has one too.", "Energies are from the Fermi level, and states are counted down to −12 eV, or −17 for Cr 3d. A shell may have gaps between its marks, so its centre is a mean and needn't be a level. Weight in a distant band can pull a mark far out, and the centre too.", "Densities of states are of both spins, and are converged to about 5%, except beside narrow peaks and in dips. Those at the Fermi level are averaged over about 0.1 eV, so beside a steep edge they take in its tail.", "The rest of the states lies in shells that aren't named, such as most elements' outer s, or in no orbital, as between the atoms. Most metals' empty p shells aren't projected on, so their neighbours' counts and shares take in part of that weight.", "The remaining notes are on the crystal's structure and ground state.", "r²SCAN puts the magnetic metals Cr, Fe and Co too low in energy beside many of their compounds, so one that has been made can seem unstable, most of all where that element is among its competing phases.", "r²SCAN can give a metal moments that are too large, or that the real one lacks, and can choose the wrong order."], "structure": {"cell": {"a": 12.015, "b": 4.157, "c": 4.795, "beta": 112.25}, "sites": [["Cr", "2a", 0, 0, 0], ["Mn", "4i", 0.1154, 0, 0.5569], ["Fe", "4i", 0.2301, 0, 0.1296], ["Fe", "4i", 0.3346, 0, 0.6734], ["Fe", "4i", 0.4474, 0, 0.2289]], "relaxed_in": "r²SCAN", "starting_structure": "a calculated one from the Alexandria database"}, "values": {"filled_shells": {"Cr 3d": {"electrons_per_atom": 4.9, "centre_eV": -2.93, "lower_mark_eV": -4.2, "upper_mark_eV": -1.3}, "Mn 3d": {"electrons_per_atom": 5.8, "centre_eV": -2.2, "lower_mark_eV": -4.3, "upper_mark_eV": -0.7}, "Fe 3d": {"electrons_per_atom": 6.8, "centre_eV": -2.41, "lower_mark_eV": -4.4, "upper_mark_eV": -0.7}}, "states_at_the_fermi_level_per_eV_per_atom": 0.52, "mean_states_per_eV_per_atom_in_ranges_from_the_fermi_level": {"−1.5 to 0 eV": 1.39, "−0.3 to 0 eV": 0.71, "0 to 0.3 eV": 0.59, "0 to 1.5 eV": 0.73}, "shares_at_the_fermi_level_percent": {"Fe 3d": 58, "Mn 3d": 17, "Cr 3d": 8, "the rest": 18}, "states_at_the_fermi_level_per_eV_per_atom_of_its_element": {"Cr 3d": 0.36, "Mn 3d": 0.39, "Fe 3d": 0.46}}, "ground_state": {"method": "r²SCAN", "program": "our DFT code", "energy_above_hull_meV_per_atom": 76, "magnetic_order": "ferrimagnetic"}, "notes_on_the_results": {"notes": ["Within 1.5 eV of the Fermi level the density of states, per eV and atom and averaged over about 0.1 eV, is highest (1.97) at −1.20 eV. Within 1.5 eV of the Fermi level it is lowest (0.46) at +0.50 eV."]}, "run_times": {"this_property": ["Our DFT code, r²SCAN single point with density of states (9 atoms, 648 k-points, 4,335-point k-mesh for the density of states, spin-polarised): 2.1 min on 16 vCPUs (AMD EPYC)."]}}